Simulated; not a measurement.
{"formula": "MnP2O7", "space_group": "P2_1/c", "property": "effective masses", "method": {"name": "r²SCAN+U without spin–orbit coupling or phonons, as the bare bands' conductivity masses, averaged over each edge's carriers at 300 K", "program": "The DFT code and BoltzTraP2 26.3.1"}, "notes": ["A carrier's mass is the harmonic mean over directions.", "The distance to the next band is the least at one k-point, among the states within 0.1 eV of the edge.", "The moments are held in their order, which a real crystal may have lost at 300 K. Another order, even of nearly the same energy, can halve or double a heavy mass.", "Values are capped at 50 mₑ. A heavier mass is only rough, and the interpolation's noise can make it far too light.", "These masses can depend strongly on the U, and with the same U two codes differed by a quarter in one of our tests. Real carriers in such a crystal may hop as small polarons, which are left out.", "The remaining notes are on the crystal's structure and ground state.", "In our tests on oxides, the gap in r²SCAN with a U missed measured ones by 0.5 eV on average, and was about as often too wide as too narrow.", "r²SCAN+U can choose the wrong magnetic order, or give one to a crystal that really has none."], "caution": "Some of these results are doubtful; see the notes after them.", "structure": {"cell": {"a": 4.801, "b": 12.35, "c": 9.007, "beta": 120.79}, "sites": [["Mn", "4e", 0.1236, 0.1491, 0.3416], ["P", "4e", 0.2767, 0.6953, 0.5607], ["P", "4e", 0.3883, 0.0186, 0.6967], ["O", "4e", 0.0218, 0.1878, 0.1184], ["O", "4e", 0.1708, 0.533, 0.2554], ["O", "4e", 0.2066, 0.7391, 0.1808], ["O", "4e", 0.2105, 0.1076, 0.5643], ["O", "4e", 0.3326, 0.5737, 0.6325], ["O", "4e", 0.4153, 0.2307, 0.9336], ["O", "4e", 0.4631, 0.0629, 0.3666]], "relaxed_in": "r²SCAN+U (U = 1.7 eV on Mn)", "starting_structure": "a calculated one from the Materials Project"}, "values": {"electron_mass_mₑ": "over 50", "electron_masses_by_direction_mₑ": {"along b": "over 50", "at 15° from the normal to the ab plane": "over 50", "at 15° from a": "over 50"}, "electron_density_of_states_mass_mₑ": 21, "effective_density_of_conduction_states_at_300_K_per_cm3": 2.5e+21, "distance_to_the_next_conduction_band_of_its_spin_eV": 0.0, "hole_mass_mₑ": 14, "hole_masses_by_direction_mₑ": {"at 3° from a": 6.4, "along b": 28, "at 3° from the normal to the ab plane": 50}, "hole_density_of_states_mass_mₑ": 11, "effective_density_of_valence_states_at_300_K_per_cm3": 9.2e+20, "distance_to_the_next_valence_band_of_its_spin_eV": 0.0}, "ground_state": {"method": "r²SCAN+U", "program": "dft", "energy_above_hull_meV_per_atom": 0, "magnetic_order": "antiferromagnetic"}, "notes_on_the_results": {"notes": ["Electrons: 64 mₑ along b, 73 at 15° from the normal to the ab plane and 130 at 15° from a, with a harmonic mean of 82. Their density-of-states mass, with all bands and valleys, is 21.5 mₑ. At the edge's own wavevector, the next band of its spin lies 0.03 eV higher. Among the states within 0.1 eV of the edge, that vertical distance falls to zero.", "The magnetic cell is twice as large as the crystal's primitive cell. That folds the bands, so the next band can be the same one, brought from another wavevector."], "on_the_method": {"known_error": "We have no test on magnets or on bands as narrow as its electrons' and holes', whose masses depend strongly on the functional and the U, and whose real carriers often hop as small polarons."}}, "run_times": {"this_property": ["r²SCAN+U single point with band energies, 8 runs (80 atoms, 48 k-points, spin-polarised): from 48 s (bands at 2 k-points) to 5.5 min (bands at 160 k-points) on 16 vCPUs (AMD EPYC), summing to 30 min.", "BoltzTraP2, band interpolation and Boltzmann transport (80 atoms, 58 bands, 140 irreducible k-points): 10 s on 4 vCPUs (AMD EPYC).", "Together these used 7.9 vCPU-hours."]}}